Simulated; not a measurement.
{"formula": "ScMgIr4", "space_group": "F-43m", "property": "optical response and colour of a metal", "method": {"name": "r²SCAN", "program": "dft", "known_error": "In our tests on 21 metals, its reflectance near 633 nm missed the measured one by 4 percentage points in the median, but by 19 to 28 in copper, TiN and AuAl₂, and in an earlier test by 38 in VN."}, "notes": ["The spectrum is that of independent particles, without local fields or spin–orbit coupling. The free electrons' damping isn't calculated, but taken as 0.1 eV. The transitions between bands are smeared by 0.1 eV, and their lifetimes, which would smooth peaks and dips, are left out.", "A reflectance is a flat surface's at normal incidence, and the colour is that of its mirror reflection in daylight. They and ε are means over polarisations. The film is free-standing and has that mean ε, and the sunlight is AM1.5G. The sphere is far smaller than the wavelength, and a value for a range is a mean over photon energy. The dip is the lowest clear local minimum from 390 to 750 nm, and its place is only rough.", "The lowest plasmon is taken as the first energy at which ε₁ rises through zero with an ε₂ under 2, or under 5 if that zero is sharp. The strongest peak of energy loss can lie far higher. Over 8 eV ε₁ often grazes zero, so the plasmon can be many eV wide, and another zero could have counted. Its energy hasn't been tested against measurement."], "structure": {"cell": {"a": 7.336}, "sites": [["Sc", "4a", 0, 0, 0], ["Mg", "4c", 0.25, 0.25, 0.25], ["Ir", "16e", 0.6248, 0.6248, 0.6248]], "relaxed_in": "r²SCAN", "starting_structure": "a calculated one from the Alexandria database"}, "values": {"unscreened_plasma_energy_of_free_electrons_eV": 3.63, "lowest_plasmon_eV": 15.71, "interband_onset_eV": null, "reflectance_percent": {"450 nm": 68, "550 nm": 73, "633 nm": 67, "650 nm": 65}, "permittivity_at_633_nm": {"ε1": 1.4, "ε2": 50}, "dip_in_reflectance": {"wavelength_nm": 720, "reflectance_percent": 62}, "interband_ε2": {"0.5 eV": 86, "0.75 eV": 80, "1 eV": 56, "1.25 eV": 47, "1.5 eV": 47, "2 eV": 51, "3 eV": 16, "5 eV": 6.8}, "colour_CIELAB": {"L*": 88, "a*": -6, "b*": 2, "C*": 6}, "sunlight_absorbed_by_an_opaque_piece_percent": 32, "daylight_through_a_10_nm_film_percent": 9, "absorption_of_a_small_sphere_in_water_um2_per_um3": {"400 to 700 nm": 9.6, "700 to 1350 nm": 3.1}, "mean_interband_ε2_from_800_to_2500_nm": 63}, "ground_state": {"method": "r²SCAN", "program": "dft", "energy_above_hull_meV_per_atom": 56, "magnetic_order": "none"}, "notes_on_the_results": {"notes": ["The mean ε₁ first rises through zero at 0.41 eV, but with an ε₂ of 100 that is too damped to count as a plasmon. The lowest zero that is sharp, or has little loss, is the plasmon at 15.71 eV.", "Up to 8 eV, the mean ε₂ of the transitions between bands has a local peak of 51 at 2.0 eV. It is already over 1 at 0.3 eV, the lowest energy that is looked at, so no onset is given. A clear window, in which it stays under 1 just above the plasmon, is looked for only where the plasmon lies under 5 eV.", "The absorption of a small sphere of it in water has no strong, clear peak between 0.5 and 5 eV, but rises to 78 μm² per μm³ by 5 eV. The sphere's plasmon needs ε₁ near −3.5 and a small ε₂."]}, "run_times": {"this_property": ["r²SCAN single point with independent-particle optics (6 atoms, 9×9×9 k-mesh, 102 bands, k·p interpolation between the k-points): 53 s on 4 vCPUs (AMD EPYC)."]}}